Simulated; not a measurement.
{"formula": "CdSnAs2", "space_group": "I-42d", "property": "relaxed structure and ground state", "method": {"name": "optB86b-vdW", "program": "VASP 6.6.1", "in_general": "The crystal is relaxed with density functional theory in VASP, a plane-wave PAW code, using optB86b-vdW, a nonlocal van der Waals functional, with spin. DFT starts from a learned potential's guess (PET-MAD or PET-OMat) where that lies near the starting structure, and from the starting structure too where the guess goes far. A few collinear magnetic orders are tried wherever a moment survives, and the relaxation keeps the starting symmetry unless such an order lowers it. All this is at 0 K, for perfectly ordered crystals, without zero-point energy, spin–orbit coupling or a Hubbard U. VASP gives the energies, forces and stresses, and our own optimiser moves the atoms and the cell, with the stress corrected for the finite cutoff."}, "values": {"volume_Å3_per_atom": 28.58, "density_g_per_cm3": 5.53, "formation_energy_eV_per_atom": -0.092, "band_gap_eV": 0.0, "magnetic_order": "none"}, "structure": {"cell": {"a": 6.155, "c": 12.07}, "sites": [["Cd", "4a", 0, 0, 0], ["Sn", "4b", 0, 0, 0.5], ["As", "8d", 0.2518, 0.25, 0.125]], "relaxed_in": "optB86b-vdW", "starting_structure": "a calculated one from the Materials Project", "before_relaxation": {"space_group": "I-42d", "cell": {"a": 6.146, "c": 12.042}, "sites": [["Cd", "4a", 0, 0, 0], ["Sn", "4b", 0, 0, 0.5], ["As", "8d", 0.2546, 0.25, 0.125]]}}, "notes_on_the_results": {"notes": ["Relaxed CdSnAs₂: space group I-42d, 8 atoms in the primitive cell, 28.58 Å³ per atom, 5.53 g/cm³", "Neighbours: Cd has 4 As at 2.65 Å [CdAs₄ tetrahedron]. Sn has 4 As at 2.64 Å [SnAs₄ tetrahedron]. As has 2 Sn at 2.64 Å and 2 Cd at 2.65 Å.", "Formation energy: −0.092 eV per atom, from hcp Cd (space group P6_3/mmc), white Sn (space group I4_1/amd; optB86b-vdW puts this form 23 meV per atom lower than grey Sn) and grey As (space group R-3m).", "Magnetism: no moments survive from a start with parallel spins.", "Band gap (optB86b-vdW): none, or under 0.05 eV, as the valence and conduction bands touch or nearly do. They are at most 0.01 eV apart, and the search goes no further. The density of states at the Fermi level, averaged over about 0.1 eV, is under 0.02 per eV per atom."]}, "run_times": {"this_calculation": ["VASP, optB86b-vdW single point, 3 runs (8 atoms): from 39 s (3×3×3 k-mesh, spin-polarised, light settings) to 62 s (128 k-points) on 16 vCPUs (Intel Xeon), summing to 2.6 min.", "The learned potential PET-OMat, finite-difference Hessian to precondition DFT's relaxation (8 atoms): 8 s on 4 vCPUs (AMD EPYC).", "VASP, optB86b-vdW relaxation (8 atoms, 75 k-points, 3 steps): 1.8 min on 16 vCPUs (Intel Xeon).", "VASP, optB86b-vdW single point with band energies (8 atoms, 5×5×5 k-mesh, bands at 323 k-points): 6.4 min on 16 vCPUs (Intel Xeon).", "Together these used 2.9 vCPU-hours."]}}